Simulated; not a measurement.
{"material": "P4₂/n Zr₃Ge(110) on P6/mmm TaB₂(0001)", "family": "joints between two conductors", "design": {"substrate": "TaB2", "film": "Zr3Ge", "fit": 1}, "method": "One abrupt interface between two stoichiometric slabs in vacuum, at 0 K, with the film strained to the substrate. Indices are on the axes of each space group's standard setting. Each crystal was relaxed beforehand in r²SCAN+rVV10 in VASP. The learned potential PET-MAD ranked its faces and endings, and with D3 chose the arrangement, and but for magnetic metals and some other magnets set the film's thinning and inner displacements and each slab's far face, which DFT holds as they are. r²SCAN+rVV10 in our DFT code (PAW, 480 eV, dipole correction) relaxed up to 6 Å on each side of the interface, and the same atoms of each slab alone, for up to three pairs of endings. The values are those of the pair with the highest work of separation less the cost of its two cuts, which is the potential's less what the bare slabs gain in DFT.", "check_against_measurements": {"summary": "The works were compared with published values for 30 pairs. The 6 pairs of solid elements, whose values rest on estimated surface energies, were 0.27 J/m² off (root mean square), but the 24 of a metal on a carbide, nitride or boride, mostly measured as liquid drops and then raised by 28% (the median by which the solid metals' calculated surface energies exceed their liquids' measured surface tensions), were 1.3 J/m² too high on average, and their differences hardly beat predicting none (1.15 against 1.26 J/m²). The work functions of 41 faces, nearly all of elements, were 0.31 eV off, and 0.11 eV too low on average. Works between other compounds, and the distance, are unchecked. About a fifth of the library was added after this comparison: most of its magnets, ordered alloys and semimetals, every crystal of over 24 atoms, and those with Pr, Nd or a noble gas.", "properties": {"work of separation": {"bar": "missed, with an error in a change of 1.18 J/m², against a bar of 0.45 and 1.44 for predicting no change", "least_change_taken_as_resolved": "1.45 J/m²"}, "contact potential": {"bar": "missed, with an error in a change of 0.41 eV, against a bar of 0.30 and 0.82 for predicting no change", "least_change_taken_as_resolved": "0.45 eV"}}}, "warnings": ["Only those faces of Zr₃Ge that have small cells were tried, so it may have one of lower energy.", "Nothing tests how far the two crystals would react in time, or whether this interface could be grown. Other faces, endings or oxygen contents can give very different values."], "substrate": {"formula": "TaB2", "space_group": "P6/mmm", "lattice_lengths_A": [3.082, 3.082, 3.31], "face": "(0001)", "cells_in_the_ending": 1, "outer_planes_before_relaxing": "B₂, Ta at 1.7 Å", "on_the_relaxed_bare_face": "each element's outermost atom lies at a depth of 0.0 Å for B and 1.7 Å for Ta", "bare_work_function_eV": 6.33}, "film": {"formula": "Zr3Ge", "space_group": "P4_2/n", "lattice_lengths_A": [11.079, 11.079, 5.46], "face": "(110)", "cells_in_the_ending": 1, "outer_planes_before_relaxing": "Zr₄, Zr₄ at 0.5 Å, Zr₂ at 1.8 Å, Ge₂ at 2.3 Å", "on_the_relaxed_bare_face": "each element's outermost atom lies at a depth of 0.0 Å for Zr and 2.3 Å for Ge", "note": "The lattice lengths are the unstrained crystal's, and the bare levels the strained film's.", "bare_work_function_eV": 3.76}, "fit": "1 cell of Zr₃Ge(110) on 10 of TaB₂(0001), with [001] along [1-100], in 82.3 Å² and 184 atoms; the film is strained by −1.6% and −2.2% in the plane and +1.6% along its normal", "values": {"work_of_separation_J_per_m2": 6.48, "shortest_distance_across_A": 2.39, "contact_potential_eV": -2.57}, "standard_errors": {}, "definitions": {"work_of_separation_J_per_m2": "The energy to part the interface into two relaxed slabs, with the film still strained.", "shortest_distance_across_A": "The shortest distance between an atom of the substrate and one of the film.", "contact_potential_eV": "The film's work function less the substrate's, on the bare faces that join."}, "search": ["the learned potential PET-MAD, with D3's dispersion, relaxed 48 placings of 6 pairs of endings, and has a work of separation of 6.83 J/m² for this one", "TaB₂ ends, before relaxing and in one cell of its face, in B₂, Ta at 1.7 Å", "Zr₃Ge ends, before relaxing and in one cell of its face, in Zr₄, Zr₄ at 0.5 Å, Zr₂ at 1.8 Å, Ge₂ at 2.3 Å"], "other_endings": [], "bonding": "shortest distance across 2.39 Å (Zr–B, the film's atom first); contacts within 1.17 times their covalent radii and 0.7 Å of both atoms' shortest: Zr–B 72.9 per nm² at 2.39–2.71 Å", "structure": {"cell_A": [[0.0, 5.338, 0.0], [-15.41, 0.0, 0.0], [0.0, 0.0, 40.32]], "symbols": "Ta B B Ta B B Ta B B Ta B B Ta B B Ta B B Ta B B Ta B B Ta B B Ta B B Ta B B Ta B B Ta B B Ta B B Ta B B Ta B B Ta B B Ta B B Ta B B Ta B B Ta B B Ta B B Ta B B Ta B B Ta B B Ta B B Ta B B Ta B B Ta B B Ta B B Ta B B Ta B B Ta B B Ta B B Ta B B Ta B B Ta B B Ta B B Ta B B Ta B B Zr Zr Ge Ge Zr Zr Ge Ge Zr Zr Zr Zr Zr Zr Zr Zr Ge Ge Zr Zr Ge Ge Zr Zr Zr Zr Zr Zr Zr Zr Zr Zr Zr Zr Ge Ge Zr Zr Ge Ge Zr Zr Zr Zr Zr Zr Zr Zr Ge Ge Zr Zr Ge Ge Zr Zr Zr Zr Zr Zr Zr Zr Zr Zr", "substrate_atoms": 120, "positions_from_the_learned_potential_A": [[-12.33, 5.34, 6.54], [-12.33, 1.78, 8.09], [-10.79, 0.89, 8.09], [-12.33, 5.34, 9.75], [-12.33, 1.78, 11.41], [-10.79, 0.89, 11.41], [-12.33, 0.0, 13.06], [-12.33, 1.77, 14.71], [-10.79, 0.89, 14.71], [-12.32, 5.33, 16.35], [-12.31, 1.78, 18.04], [-10.8, 0.88, 18.03], [-13.87, 2.67, 6.54], [-13.87, 4.45, 8.09], [-12.33, 3.56, 8.09], [-13.87, 2.67, 9.75], [-13.87, 4.45, 11.41], [-12.33, 3.56, 11.41], [-13.87, 2.67, 13.06], [-13.87, 4.45, 14.71], [-12.33, 3.56, 14.71], [-13.85, 2.66, 16.35], [-13.84, 4.43, 17.99], [-12.31, 3.53, 18.03], [-9.25, 5.34, 6.54], [-9.25, 1.78, 8.09], [-7.71, 0.89, 8.09], [-9.25, 5.34, 9.75], [-9.25, 1.78, 11.41], [-7.7, 0.89, 11.41], [-9.25, 0.0, 13.06], [-9.24, 1.78, 14.71], [-7.71, 0.89, 14.71], [-9.26, 5.33, 16.35], [-9.27, 1.77, 18.0], [-7.71, 0.89, 17.97], [-10.79, 2.67, 6.54], [-10.79, 4.45, 8.09], [-9.25, 3.56, 8.09], [-10.79, 2.67, 9.75], [-10.79, 4.45, 11.41], [-9.25, 3.56, 11.41], [-10.79, 2.67, 13.06], [-10.79, 4.45, 14.71], [-9.25, 3.56, 14.71], [-10.8, 2.66, 16.35], [-10.8, 4.42, 18.03], [-9.27, 3.54, 17.99], [-6.17, 5.34, 6.54], [-6.17, 1.78, 8.09], [-4.62, 0.89, 8.09], [-6.16, 5.34, 9.75], [-6.16, 1.78, 11.41], [-4.62, 0.89, 11.41], [-6.16, 0.0, 13.06], [-6.16, 1.78, 14.71], [-4.62, 0.9, 14.71], [-6.15, 0.01, 16.35], [-6.14, 1.78, 17.99], [-4.61, 0.89, 18.04], [-7.71, 2.67, 6.54], [-7.71, 4.45, 8.09], [-6.17, 3.56, 8.09], [-7.7, 2.67, 9.75], [-7.7, 4.45, 11.41], [-6.16, 3.56, 11.41], [-7.7, 2.67, 13.06], [-7.71, 4.45, 14.71], [-6.17, 3.56, 14.71], [-7.71, 2.67, 16.35], [-7.7, 4.45, 17.97], [-6.14, 3.58, 17.99], [-3.08, 5.34, 6.54], [-3.08, 1.78, 8.09], [-1.54, 0.89, 8.09], [-3.08, 5.34, 9.75], [-3.08, 1.78, 11.41], [-1.54, 0.89, 11.41], [-3.08, 0.0, 13.06], [-3.08, 1.78, 14.7], [-1.54, 0.89, 14.71], [-3.09, 0.01, 16.35], [-3.1, 1.78, 18.03], [-1.57, 0.9, 18.0], [-4.62, 2.67, 6.54], [-4.62, 4.45, 8.09], [-3.08, 3.56, 8.09], [-4.62, 2.67, 9.75], [-4.62, 4.45, 11.41], [-3.08, 3.56, 11.41], [-4.62, 2.67, 13.06], [-4.62, 4.45, 14.71], [-3.08, 3.56, 14.71], [-4.61, 2.68, 16.35], [-4.61, 4.47, 18.03], [-3.1, 3.59, 18.03], [-0.0, 5.34, 6.54], [-0.0, 1.78, 8.09], [-13.87, 0.89, 8.09], [-15.41, 5.34, 9.75], [0.0, 1.78, 11.41], [-13.87, 0.89, 11.41], [0.0, 0.0, 13.06], [-0.0, 1.78, 14.71], [-13.87, 0.89, 14.71], [-0.0, 0.0, 16.35], [-0.0, 1.78, 17.97], [-13.85, 0.89, 17.98], [-1.54, 2.67, 6.54], [-1.54, 4.45, 8.09], [-0.0, 3.56, 8.09], [-1.54, 2.67, 9.75], [-1.54, 4.45, 11.41], [0.0, 3.56, 11.41], [-1.54, 2.67, 13.06], [-1.54, 4.45, 14.71], [-0.0, 3.56, 14.72], [-1.56, 2.67, 16.35], [-1.57, 4.47, 17.99], [-15.41, 3.56, 17.97], [-10.98, 2.61, 33.78], [-3.28, 0.07, 33.78], [-13.32, 1.29, 33.48], [-5.61, 1.39, 33.49], [-13.72, 3.99, 32.85], [-6.01, 4.03, 32.85], [-8.76, 3.94, 32.87], [-1.06, 4.07, 32.86], [-8.15, 1.31, 32.44], [-0.45, 1.37, 32.44], [-11.02, 0.02, 32.26], [-3.32, 2.66, 32.27], [-10.48, 2.71, 30.73], [-2.77, 5.32, 30.73], [-13.32, 1.51, 30.63], [-5.62, 1.17, 30.63], [-12.72, 4.22, 30.22], [-5.01, 3.8, 30.22], [-7.77, 4.17, 30.22], [-0.06, 3.86, 30.22], [-8.16, 1.54, 29.57], [-0.45, 1.15, 29.57], [-10.58, 0.18, 29.0], [-2.87, 2.5, 28.99], [-13.8, 0.04, 27.84], [-6.1, 2.64, 27.84], [-12.21, 2.84, 27.74], [-4.51, 5.18, 27.74], [-1.62, 5.19, 27.34], [-9.31, 2.84, 27.34], [-0.02, 2.65, 27.25], [-7.73, 0.05, 27.25], [-3.23, 2.5, 26.06], [-10.93, 0.16, 26.07], [-5.64, 1.15, 25.53], [-13.36, 1.53, 25.54], [-6.05, 3.87, 24.88], [-13.73, 4.16, 24.87], [-1.09, 3.82, 24.86], [-8.81, 4.19, 24.86], [-0.49, 1.19, 24.44], [-8.18, 1.47, 24.44], [-3.34, 5.31, 24.38], [-11.04, 2.69, 24.38], [-2.86, 2.64, 22.74], [-10.57, 0.04, 22.73], [-5.69, 1.51, 22.65], [-13.41, 1.16, 22.65], [-4.96, 4.27, 22.14], [-12.66, 3.73, 22.14], [-0.08, 3.98, 22.32], [-7.79, 4.02, 22.32], [-0.69, 1.29, 21.79], [-8.36, 1.35, 21.79], [-3.07, 0.03, 19.96], [-10.77, 2.64, 19.96], [-6.19, 0.01, 19.75], [-13.89, 2.66, 19.74], [-4.63, 2.7, 19.78], [-12.34, 5.3, 19.78], [-9.24, 5.3, 19.67], [-1.54, 2.71, 19.67], [-7.68, 2.67, 19.59], [-15.38, 5.34, 19.59]], "relaxed_positions_A": [[-12.33, 5.34, 6.54], [-12.33, 1.78, 8.09], [-10.79, 0.89, 8.09], [-12.33, 5.34, 9.75], [-12.33, 1.78, 11.41], [-10.79, 0.89, 11.41], [-12.33, 0.0, 13.06], [-12.33, 1.77, 14.72], [-10.79, 0.89, 14.71], [-12.32, 5.33, 16.34], [-12.31, 1.78, 18.07], [-10.8, 0.89, 18.05], [-13.87, 2.67, 6.54], [-13.87, 4.45, 8.09], [-12.33, 3.56, 8.09], [-13.87, 2.67, 9.75], [-13.87, 4.45, 11.41], [-12.33, 3.56, 11.41], [-13.87, 2.67, 13.06], [-13.87, 4.45, 14.72], [-12.33, 3.56, 14.72], [-13.86, 2.66, 16.33], [-13.84, 4.43, 18.01], [-12.31, 3.53, 18.07], [-9.25, 5.34, 6.54], [-9.25, 1.78, 8.09], [-7.71, 0.89, 8.09], [-9.25, 5.34, 9.75], [-9.25, 1.78, 11.41], [-7.7, 0.89, 11.41], [-9.25, 0.0, 13.06], [-9.25, 1.78, 14.71], [-7.7, 0.89, 14.71], [-9.25, 5.33, 16.34], [-9.28, 1.77, 18.02], [-7.71, 0.88, 17.99], [-10.79, 2.67, 6.54], [-10.79, 4.45, 8.09], [-9.25, 3.56, 8.09], [-10.79, 2.67, 9.75], [-10.79, 4.45, 11.41], [-9.25, 3.56, 11.41], [-10.79, 2.67, 13.06], [-10.79, 4.44, 14.72], [-9.25, 3.56, 14.71], [-10.79, 2.66, 16.33], [-10.8, 4.42, 18.04], [-9.28, 3.54, 18.01], [-6.17, 5.34, 6.54], [-6.17, 1.78, 8.09], [-4.62, 0.89, 8.09], [-6.16, 5.34, 9.75], [-6.16, 1.78, 11.41], [-4.62, 0.89, 11.41], [-6.16, 0.0, 13.06], [-6.16, 1.78, 14.71], [-4.62, 0.9, 14.72], [-6.15, 0.01, 16.33], [-6.14, 1.78, 18.01], [-4.61, 0.89, 18.07], [-7.71, 2.67, 6.54], [-7.71, 4.45, 8.09], [-6.17, 3.56, 8.09], [-7.7, 2.67, 9.75], [-7.7, 4.45, 11.41], [-6.16, 3.56, 11.41], [-7.7, 2.67, 13.06], [-7.71, 4.45, 14.72], [-6.16, 3.56, 14.72], [-7.71, 2.67, 16.33], [-7.7, 4.45, 17.98], [-6.14, 3.58, 18.01], [-3.08, 5.34, 6.54], [-3.08, 1.78, 8.09], [-1.54, 0.89, 8.09], [-3.08, 5.34, 9.75], [-3.08, 1.78, 11.41], [-1.54, 0.89, 11.41], [-3.08, 0.0, 13.06], [-3.08, 1.78, 14.71], [-1.54, 0.89, 14.71], [-3.09, 0.01, 16.33], [-3.09, 1.78, 18.05], [-1.57, 0.9, 18.02], [-4.62, 2.67, 6.54], [-4.62, 4.45, 8.09], [-3.08, 3.56, 8.09], [-4.62, 2.67, 9.75], [-4.62, 4.45, 11.41], [-3.08, 3.56, 11.41], [-4.62, 2.67, 13.06], [-4.62, 4.45, 14.72], [-3.08, 3.56, 14.72], [-4.62, 2.68, 16.34], [-4.6, 4.48, 18.07], [-3.1, 3.59, 18.05], [-0.0, 5.34, 6.54], [-0.0, 1.78, 8.09], [-13.87, 0.89, 8.09], [-15.41, 5.34, 9.75], [0.0, 1.78, 11.41], [-13.87, 0.89, 11.41], [0.0, 0.0, 13.06], [0.0, 1.78, 14.71], [-13.87, 0.89, 14.71], [-0.0, 0.0, 16.33], [-0.0, 1.79, 17.99], [-13.84, 0.89, 18.01], [-1.54, 2.67, 6.54], [-1.54, 4.45, 8.09], [-0.0, 3.56, 8.09], [-1.54, 2.67, 9.75], [-1.54, 4.45, 11.41], [0.0, 3.56, 11.41], [-1.54, 2.67, 13.06], [-1.54, 4.45, 14.71], [-0.0, 3.56, 14.72], [-1.55, 2.67, 16.34], [-1.57, 4.47, 18.01], [-15.41, 3.56, 17.98], [-11.0, 2.6, 33.8], [-3.29, 0.07, 33.81], [-13.34, 1.28, 33.51], [-5.63, 1.39, 33.51], [-13.73, 3.99, 32.88], [-6.02, 4.03, 32.88], [-8.78, 3.94, 32.89], [-1.08, 4.07, 32.89], [-8.17, 1.31, 32.46], [-0.46, 1.37, 32.46], [-11.04, 0.02, 32.29], [-3.34, 2.66, 32.29], [-10.49, 2.71, 30.75], [-2.79, 5.31, 30.76], [-13.34, 1.51, 30.66], [-5.63, 1.17, 30.66], [-12.74, 4.22, 30.24], [-5.03, 3.8, 30.24], [-7.78, 4.16, 30.25], [-0.08, 3.86, 30.25], [-8.17, 1.53, 29.6], [-0.47, 1.15, 29.6], [-10.6, 0.17, 29.02], [-2.89, 2.5, 29.02], [-13.82, 0.04, 27.86], [-6.11, 2.64, 27.86], [-12.23, 2.84, 27.77], [-4.53, 5.18, 27.77], [-1.63, 5.18, 27.37], [-9.33, 2.83, 27.37], [-0.04, 2.64, 27.28], [-7.74, 0.05, 27.28], [-3.25, 2.5, 26.08], [-10.95, 0.16, 26.09], [-5.66, 1.15, 25.56], [-13.37, 1.53, 25.56], [-6.06, 3.87, 24.9], [-13.75, 4.16, 24.9], [-1.11, 3.81, 24.89], [-8.83, 4.19, 24.89], [-0.5, 1.19, 24.47], [-8.2, 1.47, 24.46], [-3.35, 5.31, 24.4], [-11.06, 2.69, 24.4], [-2.86, 2.64, 22.72], [-10.57, 0.03, 22.72], [-5.68, 1.52, 22.68], [-13.39, 1.15, 22.67], [-4.97, 4.3, 22.17], [-12.67, 3.71, 22.17], [-0.11, 4.0, 22.33], [-7.82, 4.01, 22.33], [-0.62, 1.33, 21.79], [-8.33, 1.33, 21.79], [-3.06, 0.05, 20.08], [-10.77, 2.62, 20.08], [-6.19, 0.02, 19.78], [-13.9, 2.65, 19.78], [-4.62, 2.71, 19.8], [-12.33, 5.3, 19.8], [-9.26, 5.29, 19.67], [-1.56, 2.72, 19.67], [-7.69, 2.67, 19.59], [-15.39, 5.34, 19.59]], "largest_force_eV_per_A": 0.044}, "run_times": ["structure search with the learned potential PET-MAD and D3 (184 atoms): 362 s on 16 vCPUs (AMD EPYC).", "r²SCAN+rVV10 relaxation of a slab in our DFT code, 3 runs (64 to 184 atoms): 179 to 746 s each on 16 vCPUs (AMD EPYC).", "r²SCAN+rVV10 single point of a slab in our DFT code, 3 runs (64 to 184 atoms): 61 to 291 s each on 16 vCPUs (AMD EPYC, Intel Xeon)."]}